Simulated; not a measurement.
{"formula": "CsRbRhF6", "space_group": "P3m1", "property": "band gap", "method": {"name": "HSE06, without phonons or spin–orbit coupling", "program": "dft", "known_error": "In our one test on a magnet of a 4d or 5d metal HSE06's gap was about 2 eV wider than the measured one, and in 44 magnetic insulators of 3d metals it missed by 0.7 eV on average."}, "notes": ["Whether the gap is direct is judged in the zone of the magnetic cell, which is twice as large as the crystal's primitive cell and folds its bands.", "An atomic sphere holds only a third to three quarters of a 4d or 5d ion's spin.", "The remaining notes are on the crystal's structure and ground state.", "r²SCAN can choose the wrong magnetic order, or give one to a crystal that really has none."], "caution": "The crystal's structure or ground state is in some doubt; see the notes after the results.", "structure": {"cell": {"a": 6.077, "c": 4.911}, "sites": [["Cs", "1a", 0, 0, 0], ["Rb", "1b", "1/3", "2/3", 0.4211], ["Rh", "1c", "2/3", "1/3", 0.703], ["F", "3d", 0.5138, 0.4862, 0.9189], ["F", "3d", 0.8177, 0.1823, 0.4834]], "relaxed_in": "r²SCAN", "starting_structure": "a calculated one from the Alexandria database"}, "values": {"band_gap_eV": 2.36, "gap_type": "indirect", "least_direct_gap_eV": 2.4, "sizes_of_the_largest_moments_within_atomic_spheres_μB": {"Rh": 0.63}}, "ground_state": {"method": "r²SCAN", "program": "dft", "energy_above_hull_meV_per_atom": 7, "band_gap_eV": 0.52, "magnetic_order": "antiferromagnetic"}, "notes_on_the_results": {"notes": ["The remaining notes are on the crystal's structure and ground state.", "The ground state leaves out spin–orbit coupling, which is strong on Rh, and can change or remove the moments, and with them the order and any gap."]}, "run_times": {"this_property": ["HSE06 single point with band energies (18 atoms, 36 k-points, bands at 4 k-points, spin-polarised): 2.3 min on 16 vCPUs (Intel Xeon)."]}}